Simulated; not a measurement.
{"formula": "ZrCl2", "space_group": "R3m", "property": "Bader charges", "method": {"name": "r²SCAN+rVV10, with Bader's analysis of the density", "program": "our DFT code", "known_error": "In our tests on over 100 crystals, our DFT code's and VASP's mean charges of an element differed by 0.01 e in the median, and by about 0.3 e at most, in perchlorates, where our DFT code's match a calculation with all the electrons."}, "notes": ["A Bader charge is not an oxidation state: in a salt it's usually smaller, and in an alloy it also counts how the atoms share the space.", "Our own script averages the atoms' charges, and gives any maximum of the density on a bond between two like atoms of a non-metal or metalloid to those atoms."], "caution": "The crystal's structure or ground state is in some doubt; see the notes after the results.", "structure": {"cell": {"a": 3.389, "c": 19.378}, "sites": [["Zr", "3a", 0, 0, 0], ["Cl", "3a", 0, 0, 0.245], ["Cl", "3a", 0, 0, 0.4217]], "relaxed_in": "r²SCAN+rVV10", "starting_structure": "a measured one from the Crystallography Open Database"}, "values": {"mean_charges_e": {"Zr": 1.44, "Cl": -0.72}, "mean_basin_volumes_Å3": {"Zr": 15.5, "Cl": 24.4}}, "ground_state": {"method": "r²SCAN+rVV10", "program": "our DFT code", "energy_above_hull_meV_per_atom": 0, "magnetic_order": "none"}, "notes_on_the_results": {"notes": ["The remaining notes are on the crystal's structure and ground state.", "Learned potentials relaxed some other structures of this formula and put them higher, and DFT didn't calculate them, so one may still be lower.", "At its size, the gap in r²SCAN+rVV10 is typically 20 to 40% too narrow, by our tests, and can be under half the real one."]}, "run_times": {"this_property": ["Our DFT code, r²SCAN+rVV10 single point with Bader charges (3 atoms, 722 k-points): 7 s on 4 vCPUs (AMD EPYC)."]}}